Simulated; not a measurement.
{"formula": "HfCoRuSn", "space_group": "F-43m", "property": "magnetocrystalline anisotropy and orbital moments", "method": {"name": "r²SCAN with spin–orbit coupling, in the projected form, by second variation, summed by tetrahedra", "program": "dft", "known_error": "On 20 ferromagnetic metals in our tests, given their measured structures and orders, it had the measured easy direction for 16 and the anisotropy constant within a factor of two for 10, but another order can reverse its sign. r²SCAN has no unique form for spins that can tilt. On 60 random magnets with small cells, in the DFT code but with smearing, older PAW data and coarser k-meshes, the spin–orbit part in its multicollinear form, which we trust less, differed from the projected form's by a median of 21%, and had the other sign for 6. In the projected form, second variation came within 10% of self-consistent runs for 56 of the 58 of those that had both."}, "notes": ["With so heavy an element, second variation can be a third off a self-consistent result.", "The anisotropy is for 0 K, and includes the dipolar energy. We haven't tested the orbital moments against measurements.", "The remaining notes are on the crystal's structure and ground state.", "r²SCAN puts the magnetic metals Cr, Fe and Co too low in energy beside many of their compounds, so one that has been made can seem unstable, most of all where that element is among its competing phases.", "r²SCAN can give a metal moments that are too large, or that the real one lacks, and can choose the wrong order."], "caution": "The crystal's structure or ground state is in some doubt; see the notes after the results.", "values": {"anisotropy_constant_MJ_per_m3": -0.61, "anisotropy_energy_meV_per_magnetic_atom": -0.24, "easy_plane_at_right_angles_to": "c", "direction_is_clear_of_the_k_point_error": true, "orbital_moments_μB": {"spins along c": {"Co": 0.064, "Ru": 0.013}, "spins along a": {"Co": 0.061, "Ru": 0.007}}}, "structure": {"cell": {"a": 6.345}, "sites": [["Hf", "4a", 0, 0, 0], ["Co", "4c", 0.25, 0.25, 0.25], ["Ru", "4d", 0.75, 0.75, 0.75], ["Sn", "4b", 0.5, 0.5, 0.5]], "relaxed_in": "r²SCAN", "starting_structure": "a calculated one from the Open Quantum Materials Database"}, "ground_state": {"method": "r²SCAN", "program": "dft", "energy_above_hull_meV_per_atom": 69, "magnetic_order": "antiferromagnetic"}, "notes_on_the_results": {"notes": ["In the calculated order, spins are opposed in 2/3 of the Co–Co pairs at 4.49 Å and in none at 6.34 Å. The real crystal's pattern can be another.", "Spin–orbit coupling is added to the collinear state by second variation. In r²SCAN the spin moments within atomic spheres are Co ±1.43, Ru ±0.19 μB.", "The spins lie in the plane at right angles to c. Along c they cost 0.242 meV per magnetic atom more, so K = −0.61 MJ/m³, to within about 0.02 from the k-points and how they are summed. The order has less symmetry than the crystal, and this is for the domain whose spins are reversed by the shortest step along [011] and kept by that along [110].", "In meV per magnetic atom, the energy along a less that along c is made of −0.233 from spin–orbit coupling in second variation with smearing, −0.001 from removing the smearing and −0.008 from the dipolar fields between the atoms (without a sample's shape). Half the change in each element's spin–orbit energy is Hf −0.082, Co −0.069, Ru −0.149, Sn +0.096. That splits what two elements cause together equally between them, and would add up to the first part if second order were exact.", "Orbital moments are means over a site's atoms, projected on orthogonalised (Löwdin) atomic orbitals, in second variation, and positive where parallel to the atom's spin.", "The dipolar part is summed over the spin density of the run without spin–orbit coupling. It leaves out each atom's field on itself, taking an atom to be all the points that lie nearest to it.", "In its projected form, r²SCAN sees the spin density only along the direction that is being tested, so a tilt of the spins away from that direction has no exchange field.", "The finest k-mesh has 3,456 points. The directions' energies are summed on it by tetrahedra, which have no smearing but converge more slowly with the k-mesh. The density, the spin and orbital moments and the elements' shares have a Gaussian smearing of 0.1 eV. The PAW data and the cutoff, of 561 eV, are the defaults of the DFT code.", "The remaining notes are on the crystal's structure and ground state.", "In its magnetic order, a distortion strains the crystal by up to 0.3%, which is averaged out in the structure that is given."]}, "run_times": {"this_property": ["r²SCAN single point (8 atoms, 432 k-points, spin-polarised): 44 s on 4 vCPUs (Intel Xeon).", "NumPy and SciPy, dipolar sum over the spin density: 4 s on 4 vCPUs (Intel Xeon).", "r²SCAN single point with force-theorem magnetic anisotropy, continued from the converged state (8 atoms, 432 k-points, 3,456-point k-mesh for the non-self-consistent bands, spin-polarised): 6.2 min on 4 vCPUs (Intel Xeon).", "Together these used 28 vCPU-minutes."]}}